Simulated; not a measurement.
{"formula": "KSb2", "space_group": "C2/m", "property": "large polarons", "method": {"name": "r²SCAN+rVV10, by Fröhlich's model and Feynman's solution of it, from the band masses, the Born charges and the vibrations at Γ, with the response to a field in r²SCAN", "program": "dft", "known_error": "In our tests on six simple semiconductors and halides, the electrons' coupling lay within 20% of the value that follows from measurements in five (listed by Devreese, arXiv:cond-mat/0004497) and was half of it in CuCl (whose measured phonon we took from memory), and holes, edges of d or f bands and compounds of Pb, Bi or Po weren't tested."}, "notes": ["Spin–orbit coupling is left out. Where an edge is made of the levels of Sb, other than s levels, it can change that carrier's mass severalfold, and the other values change with the mass.", "Masses are in electron masses, at the polar phonons' energy from each band edge, and α is the Fröhlich coupling. The model leaves out short-range forces, which can trap a carrier whatever its α.", "Here k is in the reciprocal vectors of the cell that is given."], "caution": "Some of these results are doubtful; see the notes after them.", "values": {"electron_frohlich_coupling": null, "electron_polaron_binding_meV": null, "electron_polaron_mass_m_e": null, "hole_frohlich_coupling": null, "hole_polaron_binding_meV": null, "hole_polaron_mass_m_e": null, "mean_longitudinal_polar_phonon_meV": null}, "structure": {"cell": {"a": 14.058, "b": 4.257, "c": 7.056, "beta": 95}, "sites": [["K", "4i", 0.1325, 0, 0.1277], ["Sb", "4i", 0.1864, 0, 0.6307], ["Sb", "4i", 0.4471, 0, 0.3163]], "relaxed_in": "r²SCAN+rVV10", "starting_structure": "a calculated one from the Materials Project"}, "ground_state": {"method": "r²SCAN+rVV10", "program": "dft", "energy_above_hull_meV_per_atom": 0, "magnetic_order": "none"}, "notes_on_the_results": {"notes": ["A polar vibration is so soft that the coupling depends on small errors in the forces. The lowest polar one lies at 38 cm⁻¹, and its kinetic energy is 90% Sb. Adding (2.5 meV)² to the square of each vibration's energy changes the coupling by more than our limit of 8%.", "ε∞ is 13.24 and ε₀ is 18.3, and 1/ε∞ − 1/ε₀, as a mean over directions, is 0.0239. The longitudinal polar modes that screen most lie between 5 and 18 meV. One mean stands for them only roughly. Of all this, only ε∞ counts as a value.", "Electrons, at the zone-boundary point k = (1, 0, 0): the conductivity mass is 0.17, and α uses ⟨√m⟩² = 0.22. Summed over the polar modes, α is 0.49, and with a mean phonon of 10 meV the length √(ħ/2mω) is 40.7 Å. The polaron is bound by 5.2 meV, and its mass is 0.19. With the band's anisotropy, the coupling is taken to add to the polaron's mass as α = 0.55 would in a round band. By direction and band, the masses run from about 0.077 to 1.1 or more, so one mass stands for them only roughly. None of these numbers for the electrons counts as a value, since they rest on that soft vibration.", "Holes, at a point near k = (0.44, 0.11, 0.4): the conductivity mass is 0.41, and α uses ⟨√m⟩² = 0.56. Summed over the polar modes, α is 0.72, and with a mean phonon of 11 meV the length √(ħ/2mω) is 25.3 Å. The polaron is bound by 7.7 meV, and its mass is 0.48. With the band's anisotropy, the coupling is taken to add to the polaron's mass as α = 0.87 would in a round band. By direction and band, the masses run from about 0.18 to 3.2 or more, so one mass stands for them only roughly. None of these numbers for the holes counts as a value, since they rest on that soft vibration, and since in r²SCAN+rVV10 another valley at a point near k = (1, 0.08, −0.5), or a flat stretch of the band, lies within 0.05 eV of their edge, and the model leaves that out.", "With so narrow a calculated gap, ε∞ and a light band's mass can be far off, and the polarons' values with them.", "The remaining notes are on the crystal's structure and ground state.", "Only estimates put some other structures of this formula higher, so one may still be lower. They rest partly on a stored DFT result in the DFT code's r²SCAN, shifted by a fit to the scale of the DFT code's r²SCAN+rVV10, and partly on a structure that a learned potential relaxed, and DFT didn't.", "In r²SCAN+rVV10, a gap as narrow as this crystal's is often half the real one, or less."]}, "run_times": {"this_property": ["r²SCAN+rVV10 finite-difference Γ-point phonons with their ground state (6 atoms, 120 k-points): 56 s on 16 vCPUs (Intel Xeon).", "r²SCAN DFPT permittivity and Born charges with their ground state (6 atoms, 120 k-points, 847-point k-mesh for the density and further k-points of its own for the field's response): 1.8 min on 16 vCPUs (AMD EPYC).", "r²SCAN+rVV10 single point with band energies, 2 runs (6 atoms, 120 k-points): 8 s (bands at 105 k-points) and 10 s (bands at 393 k-points) on 16 vCPUs (Intel Xeon).", "r²SCAN+rVV10 single point with band energies, 5 runs (6 atoms, 120 k-points): from 7 s to 15 s (both of those: bands at 15 k-points) on 4 vCPUs (Intel Xeon), summing to 56 s.", "Together these used 52 vCPU-minutes."]}}